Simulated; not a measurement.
{"formula": "NiSnSe4", "space_group": "Imma", "property": "relaxed structure and formation energy", "method": {"name": "r²SCAN", "program": "dft", "known_error": "On compounds other than oxides and halides in our tests, it missed measured formation enthalpies by 0.06 eV per atom and volumes by 1.6% on average. Its competing phases and elements may have used any of our builds. Put on one zero, their energies agreed within 0.13 meV per atom in nine of ten, but about one magnetic run in fifty ended in another state."}, "notes": ["A learned potential took the relaxation's first steps, and DFT finished it. No distortion of lower symmetry was looked for, except any that an order of spins or orbitals brings, so the crystal may be unstable against one.", "The values with spin–orbit coupling rest on a further run, with no atom moved. All the others leave it out.", "The hull is built from a list of measured and predicted phases of these elements, in the same method. Most of those were relaxed by a learned potential and then loosely by DFT, which in a few left the potential's cell as it was.", "In our tests the cohesive energies of 22 transition metals missed by 0.4 eV per atom on average, and a compound carries its elements' errors in proportion.", "A label such as Se1 counts that element's sites, in the structure's order.", "The formation energy is relative to ferromagnetic fcc Ni, grey Sn and trigonal Se.", "Our list of phases has no other structure of this formula, so none was compared."], "caution": "Some of these results are doubtful; see the notes after them.", "structure": {"cell": {"a": 7.257, "b": 7.698, "c": 10.305}, "sites": [["Ni", "4c", 0.25, 0.25, 0.25], ["Sn", "4a", 0, 0, 0], ["Se", "8h", 0, 0.0414, 0.2582], ["Se", "8i", 0.2404, 0.25, 0.4874]], "relaxed_in": "r²SCAN", "before_relaxation": {"source": "a calculated one from the Alexandria database", "space_group": "Imma", "cell": {"a": 7.217, "b": 7.854, "c": 10.458}, "sites": [["Ni", "4c", 0.25, 0.25, 0.25], ["Sn", "4a", 0, 0, 0], ["Se", "8h", 0, 0.0423, 0.2571], ["Se", "8i", 0.2362, 0.25, 0.4843]]}}, "values": {"formation_energy_eV_per_atom": -0.299, "energy_above_hull_meV_per_atom": 77, "cohesive_energy_eV_per_atom": 3.3, "band_gap_eV": 0.0, "states_at_fermi_level_per_eV_per_atom": 0.2, "unenhanced_sommerfeld_coefficient_mJ_per_K2_per_mol_of_atoms": 0.47, "density_g_per_cm3": 5.69, "volume_Å3_per_atom": 23.99, "magnetic_order": "none", "formation_energy_with_spin_orbit_eV_per_atom": -0.298, "band_gap_with_spin_orbit_eV": 0.0, "states_at_fermi_level_with_spin_orbit_per_eV_per_atom": 0.24, "dimensions_of_bonding": 3, "is_polar": false, "nearest_neighbours_Å": {"Ni–Se": 2.42, "Sn–Se": 2.68}, "neighbours": {"Ni": "6 Se (4 at 2.42 and 2 at 2.45 Å) [NiSe₆ octahedron, angles 83 to 97°]", "Sn": "6 Se (2 at 2.68 and 4 at 2.70 Å) [SnSe₆ octahedron, angles 82 to 98°]", "Se1": "2 Ni at 2.42 Å (97° apart) and 1 Sn at 2.68 Å", "Se2": "1 Ni at 2.45 Å and 2 Sn at 2.70 Å"}, "shortest_distances_of_other_pairs_Å": {"Ni–Ni": 3.63, "Ni–Sn": 3.69, "Sn–Sn": 3.85}, "lowest_mixture_of_other_formulas": [{"formula": "NiSe2", "space_group": "Pa-3", "share_of_atoms": 0.5, "formation_energy_eV_per_atom": -0.325, "structure_is_from": "the Materials Project"}, {"formula": "SnSe2", "space_group": "P-3m1", "share_of_atoms": 0.5, "formation_energy_eV_per_atom": -0.426, "structure_is_from": "the Materials Project"}], "energy_above_that_mixture_meV_per_atom": 77}, "notes_on_the_results": {"notes": ["The states at the Fermi level are averaged over about 0.1 eV. Its bands overlap so little that this average may be what gives it most of them, so they and the Sommerfeld coefficient are only rough.", "Through its 6 Se, Ni shares edges with 2 Ni and 4 Sn. Through its 6 Se, Sn shares edges with 4 Ni and 2 Sn.", "No lower state came from starting with parallel or opposed spins.", "It has no gap, as the valence and conduction bands overlap, by at least 0.10 eV.", "With spin–orbit coupling it has no gap, as the valence and conduction bands overlap by at least 0.11 eV. Without it there is none, as they overlap by at least 0.10 eV. The two overlaps come from different k-points, so a change in them needn't all be the coupling's."]}, "run_times": {"relaxation_and_ground_state": ["The learned potential PET-OMat, first guess at the structure, which DFT may not use (12 atoms): 12 s on 4 vCPUs (Intel Xeon).", "r²SCAN single point, 6 runs (12 atoms): from 19 s (128 k-points, light settings) to 41 s (5×5×5 k-mesh, spin-polarised, light settings) on 4 vCPUs (Intel Xeon), summing to 2.9 min.", "r²SCAN single point, 6 runs: from 7 s (12 atoms, 7×7×7 k-mesh) to 46 s (24 atoms, 64 k-points, spin-polarised, light settings) on 16 vCPUs, summing to 2.2 min.", "r²SCAN relaxation (12 atoms, 144 k-points, 6 steps): 19 s on 16 vCPUs (Intel Xeon).", "r²SCAN single point with band energies, 2 runs (12 atoms, 192 k-points): 23 s (bands at 435 k-points) and 26 s (bands at 153 k-points) on 16 vCPUs.", "r²SCAN single point with band energies (12 atoms, 192 k-points, bands at 13 k-points): 36 s on 4 vCPUs (Intel Xeon).", "r²SCAN single point with density of states (12 atoms, 4×4×4 k-mesh, 8×8×8 k-mesh for the density of states): 15 s on 16 vCPUs (Intel Xeon).", "r²SCAN+SOC single point with density of states (12 atoms, 4×4×4 k-mesh, 8×8×8 k-mesh for the density of states): 37 s on 16 vCPUs (Intel Xeon).", "r²SCAN+SOC single point with band energies (12 atoms, 4×4×4 k-mesh, bands at 13 k-points): 25 s on 16 vCPUs (Intel Xeon).", "Together these used 89 vCPU-minutes."]}}